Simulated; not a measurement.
{"series": "Substitutes for N, and its vacancy, at the threading edge (a-type) dislocation (8 ring) in GaN", "what_changes": "the defect", "about": "These values are gathered from the members' own records, and the series may have further members that aren't given here. A pair of members is compared in the methods that have both. The methods disagree on it if two put it in opposite orders, each by more than any stated margin, and it's otherwise too close to tell if one is within that margin. Signs are counted likewise. A percentage is null where the mean size is within the margin. Agreement between methods doesn't show that they're right.", "quantities": [{"quantity": "the binding energy at the best place found, with the Fermi level at mid-gap unless a note says otherwise, in eV (positive for attraction)", "methods_and_checks": ["Plane-wave PAW DFT, on periodic arrays of dislocations 1 to 4 nm apart. r²SCAN relaxed the structures, and the other methods are single points. This kind of calculation missed its small check against measurements. In Si, r²SCAN binds neutral O 44% and neutral B 90% more strongly than measured, and neutral Au 53% more weakly, though measurements average over sites. A weaker check of sites, mostly against images of nitride alloys, passed with 9 of 10: in eight cases in GaN, AlN and diamond (four from one experiment) r²SCAN puts the solute on the observed side of the core, as its size alone would, and in GaN it picks the dislocation that gathers more Al, but not the one that gathers more Mg. Binding energies in other hosts, and the charge levels, are unchecked."], "members": [{"member": "vacancy", "note": "Its charge is +1 at the core and +1 in the perfect crystal. Its record lists doubts.", "r²SCAN": 2.93, "HSE06": 3.08, "dielectric-dependent r²SCAN hybrid": 3.51}, {"member": "H", "note": "Its charge is 0 at the core and +2 in the perfect crystal. Its record lists doubts.", "r²SCAN": 3.47, "HSE06": 3.17, "dielectric-dependent r²SCAN hybrid": 3.28}, {"member": "O", "note": "Its charge is +1 at the core and +1 in the perfect crystal. Its record lists doubts.", "r²SCAN": 1.14, "HSE06": 1.15, "dielectric-dependent r²SCAN hybrid": 1.19}, {"member": "F", "note": "Its charge is 0 at the core and +2 in the perfect crystal. Its record lists doubts.", "r²SCAN": 2.66, "HSE06": 2.37, "dielectric-dependent r²SCAN hybrid": 2.48}, {"member": "P", "note": "Its record lists doubts.", "r²SCAN": 3.14, "HSE06": 3.18, "dielectric-dependent r²SCAN hybrid": 3.04}, {"member": "S", "note": "Its charge is +1 at the core and +1 in the perfect crystal. Its record lists doubts.", "r²SCAN": 2.04, "HSE06": 2.02, "dielectric-dependent r²SCAN hybrid": 2.0}, {"member": "As", "note": "Its record lists doubts.", "r²SCAN": 3.53, "HSE06": 3.58, "dielectric-dependent r²SCAN hybrid": 3.44}, {"member": "Se", "note": "Its charge is +1 at the core and +1 in the perfect crystal. Its record lists doubts.", "r²SCAN": 2.86, "HSE06": 2.85, "dielectric-dependent r²SCAN hybrid": 2.82}], "agreement": {"margin": 0.03, "all methods": {"on_each_member's_sign": {"agree": 8, "disagree": 0}, "on_each_pair's_order": {"agree": 24, "disagree": 3, "too_close_to_tell": 1}}, "HSE06 against r²SCAN": {"on_each_member's_sign": {"agree": 8, "disagree": 0}, "on_each_pair's_order": {"agree": 27, "disagree": 0, "too_close_to_tell": 1}, "mean_difference": -0.0462, "mean_absolute_difference_as_percent_of_the_mean_size": 4.0, "mean_absolute_difference_in_changes_between_members_as_percent_of_their_mean_size": 19.9}, "dielectric-dependent r²SCAN hybrid against r²SCAN": {"on_each_member's_sign": {"agree": 8, "disagree": 0}, "on_each_pair's_order": {"agree": 25, "disagree": 3}, "mean_difference": -0.00125, "mean_absolute_difference_as_percent_of_the_mean_size": 5.8, "mean_absolute_difference_in_changes_between_members_as_percent_of_their_mean_size": 26.7}}}]}